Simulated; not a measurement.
{"subject": "A step of wet etching: the Ge–O bond of Ge(OH)₃–OGe(OH)₃, attacked in water by H₂O₂, keeping its O–O bond, with 3 further water molecules", "context": "The cluster is a free molecule that stands for one site of GeO₂, with no lattice to hold it. The etchant is met in peroxide baths. Clusters and etchants are crossed systematically, so this needn't be a workable etch, and one step's rate isn't a film's etch rate.", "cluster_smiles": "[OH][Ge]([OH])([OH])[O:2][Ge:1]([OH])([OH])[OH]", "etchant_smiles": "[OH:3]O", "numbered_atoms": "1 is the centre, 2 leaves it, and 3 or an atom like it attacks. Protons on N, O, S and halogens are free to move, so the names are of the starting forms.", "total_charge": 0, "method": {"search": "A learned potential (OrbMol-v2), with a correction for the solvent that we fitted to DFT, searched at random for the complexes, intermediates and saddles, with protons passing directly or by way of the other molecules. It kept only paths on which the named etchant breaks the named bond, though a water may bind the centre too, and which leave the cluster's other bonds whole. So an attack by another of the molecules, on another bond or on a capping group may be faster. Most of that search ran on a quicker network that we taught to copy the potential, which then refined the lowest. All structures are closed shells, so no path by way of radicals, or of the solid's own electrons and holes, was searched.", "structures_and_vibrations": "B3LYP-D4 in PySCF, in a C-PCM continuum of water with SMD's radii (but at least 2 Å for metals), then converged the lowest candidates, followed each saddle downhill to both its ends by relaxations in short steps, and gave the vibrations, by differences of its forces. Its basis is def2-SVP on H to F, and def2-TZVP on heavier atoms without the main groups' f functions, with diffuse functions on N, chalcogens and halogens. Every structure, vibration and energy here is from DFT or beyond. ", "energies": "Final energies are single points by PySCF, in the def2-TZVPD basis with density fitting, in SMD's continuum of water at 25 °C, with SMD18's radii for Br and I and at least 2 Å for each metal. Elements past Kr have def2's scalar-relativistic core potentials, and there is no other relativity, no spin–orbit coupling and no counterpoise correction. The second continuum is C-PCM, with 1.2 times the van der Waals radii (1.32 Å for H, and at least 2.4 Å for metals) and no surface tensions. The values in a vacuum are on the same structures. There most ions with two or more negative charges don't bind their last electrons, which only the basis holds in. CCSD(T) is a composite estimate of its basis limit in a vacuum, with ωB97M-V's solvation energy added: Hartree–Fock in quadruple zeta, MP2's correlation extrapolated from triple and quadruple zeta (both by PySCF), and Psi4's DLPNO-CCSD(T) less its local MP2 in triple zeta, with its normal cut-offs, but for a tight one on pairs and looser ones on triples. The bases are jun-cc-pV(n+d)Z for H, B to F and Al to Cl, cc-pwCVnZ for the d block, and aug-cc-pwCVnZ less its highest diffuse shell for the heavier p block, with core potentials from Cu on. The d block's outer cores and the heavier p block's d shells are correlated, and other cores are frozen. On 14 small reactions of ours, the local approximation was 0.014 eV (0.6% of their mean size) from canonical CCSD(T) on average, and at most 0.04 eV (3%), and bound every complex a little too weakly.", "charges_and_bond_orders": "Charges, Wiberg's bond orders (both in intrinsic atomic orbitals) and frontier levels are ωB97M-V's in SMD. Atoms are numbered by their lines in that point's own structure, and angles are in degrees.", "free_energies": "A free energy adds to each method's energy the zero-point and thermal terms of a rigid rotor and harmonic oscillator, with Grimme's free-rotor entropy for soft modes, at 1 mol/L. Each state is the lowest arrangement that was found for it, with no symmetry number or entropy of conformers, so values are for one bond. Changes of conformer and of hydrogen bonds, the moves of protons away from an intermediate's centre or within the reactants' and products' complexes, and a metal's uptake of water are all taken to be fast.", "barriers_and_rates": "The barrier is the largest rise in free energy along the path, from the separate reactants, their complex, or any intermediate that is reached before that rise's top. B3LYP-D4, with estimated thermal terms, judges which minima off the path are so reached. But where such a minimum seemed deep enough to raise the barrier, and its way in lay within about 30 kJ/mol of that top, ωB97M-V at 25 °C settles it for all methods. Every method's barrier is along the path that is lowest by ωB97M-V, which needn't be its own lowest. Rates are Eyring's, with no tunnelling or recrossing. The continuum is that of pure water at 25 °C at every temperature, which is a rough stand-in for a hot or concentrated bath, and its own entropy is counted in the energy. Bringing molecules together costs a gas's entropy here, so a barrier from the separate reactants probably grows too fast with temperature, by roughly 15 kJ/mol in 100 K, and these rates give no reliable activation energy."}, "known_errors": "These calculations missed their check against measurements, in every method. On 31 measured rates of molecules in water, ωB97M-V's barriers are 13 kJ/mol (17%) off on average, which is over a hundredfold in rate. It orders 49 of 53 clearly different pairs of molecules' rates rightly, but its differences are about as far off as the measured ones are large. Against 19 etch rates of Si, Ge and their compounds, each taken as one site's barrier, it's 27 kJ/mol (30%) off, and orders only 16 of 21 clear pairs rightly, so it doesn't predict selectivities. Its 22 activation energies are 30 kJ/mol (51%) too low on average. No molecule tested an oxidation, fluoride's attack on Si, or any bond of Si or Ge but Si–O, and nothing tested HfO₂, ZrO₂, a low-k film or any III–V compound but AlN. In our own tests, three new searches in place of the one, with an earlier and less thorough way of following them up, moved 102 barriers by 4 kJ/mol (6%) on average, 13 of them by over 10, and by at most 26. Converging and vibrating the structures again in a triple-zeta basis on every atom moved 21 smaller cases' barriers by 1.2 kJ/mol (1.4%) on average, and by at most 4. The forces leave out the grid's response. Adding it, on a finer grid, moved 34 structures' free energies by 0.3 kJ/mol on average (0.4% of a typical barrier), and by at most 3.", "separate_reactants": {"about": "The zero of every level is the cluster alone at 1 mol/L, and the etchant together with its waters at 1 mol/L, each in the continuum.", "cluster": {"centre": "Ge6", "centre's_charge": 1.8, "centre's_neighbours": [{"atoms": "Ge6–O5", "group": "O(Ge), which leaves", "length_ang": 1.78, "bond_order": 0.73, "charge": -0.94, "hydrogen_bonds_accepted": 0}, {"atoms": "Ge6–O7", "group": "OH", "length_ang": 1.769, "bond_order": 0.79, "charge": -0.87, "hydrogen_bonds_accepted": 0, "angle_from_the_leaving_atom": 110}, {"atoms": "Ge6–O8", "group": "OH", "length_ang": 1.774, "bond_order": 0.78, "charge": -0.88, "hydrogen_bonds_accepted": 0, "angle_from_the_leaving_atom": 110}, {"atoms": "Ge6–O9", "group": "OH", "length_ang": 1.768, "bond_order": 0.79, "charge": -0.87, "hydrogen_bonds_accepted": 0, "angle_from_the_leaving_atom": 111}], "highest_filled_eV": -11.494, "lowest_empty_eV": 0.254}, "etchant_with_its_waters": {"molecules": "H₂O₂ + 3 H₂O", "highest_filled_eV": -10.452}}, "mechanism": "associative: the centre takes a new group, and the bond breaks afterwards", "lowest_path_found": [{"point": "the reactants' complex", "molecules": "Ge₂H₆O₇ + H₂O₂ + 3 H₂O", "free_energy_at_25_C_kJ_per_mol": {"ωB97M-V": 11.2, "PBE0-D3(BJ)": 6.2, "r²SCAN-D4": 2.5, "LC-ωPBE-D3(BJ)": 14.4, "ωB97M-V in C-PCM": 15.6}, "energy_without_thermal_terms_by_ωB97M-V_kJ_per_mol": -65.0, "centre": "Ge6", "centre's_charge": 1.78, "centre's_neighbours": [{"atoms": "Ge6–O5", "group": "O(Ge), which leaves", "length_ang": 1.775, "bond_order": 0.74, "charge": -0.94, "hydrogen_bonds_accepted": 0}, {"atoms": "Ge6–O7", "group": "OH", "length_ang": 1.761, "bond_order": 0.82, "charge": -0.88, "hydrogen_bonds_accepted": 0, "angle_from_the_leaving_atom": 107}, {"atoms": "Ge6–O8", "group": "OH", "length_ang": 1.783, "bond_order": 0.75, "charge": -0.84, "hydrogen_bonds_accepted": 1, "angle_from_the_leaving_atom": 110}, {"atoms": "Ge6–O9", "group": "OH", "length_ang": 1.77, "bond_order": 0.77, "charge": -0.85, "hydrogen_bonds_accepted": 1, "angle_from_the_leaving_atom": 114}]}, {"point": "saddle 1", "what": "Between the two ends of its descents, Ge6–O10 forms and H21 moves from O10 to O12.", "unstable_mode_per_cm": "475i", "that_mode_mostly_changes": ["O10–H21", "O12–H21"], "free_energy_at_25_C_kJ_per_mol": {"ωB97M-V": 41.7, "PBE0-D3(BJ)": 38.3, "r²SCAN-D4": 21.2, "LC-ωPBE-D3(BJ)": 46.0, "ωB97M-V in C-PCM": 38.8}, "energy_without_thermal_terms_by_ωB97M-V_kJ_per_mol": -29.8, "note": "By ωB97M-V, with the thermal terms, it lies under a neighbouring minimum, and so is no barrier from that side.", "centre": "Ge6", "centre's_charge": 1.72, "centre's_neighbours": [{"atoms": "Ge6–O5", "group": "O(Ge), which leaves", "length_ang": 1.802, "bond_order": 0.69, "charge": -0.95, "hydrogen_bonds_accepted": 0}, {"atoms": "Ge6–O7", "group": "OH", "length_ang": 1.813, "bond_order": 0.69, "charge": -0.84, "hydrogen_bonds_accepted": 1, "angle_from_the_leaving_atom": 115}, {"atoms": "Ge6–O8", "group": "OH", "length_ang": 1.79, "bond_order": 0.77, "charge": -0.87, "hydrogen_bonds_accepted": 0, "angle_from_the_leaving_atom": 115}, {"atoms": "Ge6–O9", "group": "OH", "length_ang": 1.857, "bond_order": 0.62, "charge": -0.88, "hydrogen_bonds_accepted": 1, "angle_from_the_leaving_atom": 99}, {"atoms": "Ge6–O10", "group": "O(O)", "length_ang": 2.067, "bond_order": 0.37, "charge": -0.43, "hydrogen_bonds_accepted": 1, "angle_from_the_leaving_atom": 88}], "other_changing_bonds": [{"atoms": "O10–H21", "length_ang": 1.224, "bond_order": 0.4}, {"atoms": "O12–H21", "length_ang": 1.194, "bond_order": 0.44}]}, {"point": "intermediate 1", "what": "an adduct", "molecules": "Ge₂H₇O₉⁻ + H₃O⁺ + 2 H₂O", "free_energy_at_25_C_kJ_per_mol": {"ωB97M-V": 47.1, "PBE0-D3(BJ)": 43.8, "r²SCAN-D4": 25.3, "LC-ωPBE-D3(BJ)": 52.9, "ωB97M-V in C-PCM": 47.7}, "energy_without_thermal_terms_by_ωB97M-V_kJ_per_mol": -32.1, "centre": "Ge6", "centre's_charge": 1.7, "centre's_neighbours": [{"atoms": "Ge6–O5", "group": "O(Ge), which leaves", "length_ang": 1.825, "bond_order": 0.65, "charge": -0.94, "hydrogen_bonds_accepted": 0}, {"atoms": "Ge6–O7", "group": "OH", "length_ang": 1.896, "bond_order": 0.55, "charge": -0.83, "hydrogen_bonds_accepted": 1, "angle_from_the_leaving_atom": 90}, {"atoms": "Ge6–O8", "group": "OH", "length_ang": 1.818, "bond_order": 0.7, "charge": -0.85, "hydrogen_bonds_accepted": 1, "angle_from_the_leaving_atom": 120}, {"atoms": "Ge6–O9", "group": "OH", "length_ang": 1.801, "bond_order": 0.74, "charge": -0.88, "hydrogen_bonds_accepted": 0, "angle_from_the_leaving_atom": 114}, {"atoms": "Ge6–O10", "group": "O(O)", "length_ang": 1.957, "bond_order": 0.52, "charge": -0.56, "hydrogen_bonds_accepted": 0, "angle_from_the_leaving_atom": 91}]}, {"point": "saddle 2", "what": "Between the two ends of its descents, H22 moves from O13 to O5.", "unstable_mode_per_cm": "571i", "that_mode_mostly_changes": ["O13–H22", "O5–H22"], "free_energy_at_25_C_kJ_per_mol": {"ωB97M-V": 45.7, "PBE0-D3(BJ)": 42.9, "r²SCAN-D4": 26.9, "LC-ωPBE-D3(BJ)": 50.2, "ωB97M-V in C-PCM": 43.9}, "energy_without_thermal_terms_by_ωB97M-V_kJ_per_mol": -21.4, "note": "By ωB97M-V, with the thermal terms, it lies under a neighbouring minimum, and so is no barrier from that side.", "centre": "Ge6", "centre's_charge": 1.72, "centre's_neighbours": [{"atoms": "Ge6–O5", "group": "OH(Ge), which leaves", "length_ang": 1.963, "bond_order": 0.45, "charge": -0.85, "hydrogen_bonds_accepted": 0}, {"atoms": "Ge6–O7", "group": "OH", "length_ang": 1.823, "bond_order": 0.67, "charge": -0.83, "hydrogen_bonds_accepted": 2, "angle_from_the_leaving_atom": 88}, {"atoms": "Ge6–O8", "group": "OH", "length_ang": 1.809, "bond_order": 0.71, "charge": -0.85, "hydrogen_bonds_accepted": 1, "angle_from_the_leaving_atom": 87}, {"atoms": "Ge6–O9", "group": "OH", "length_ang": 1.794, "bond_order": 0.74, "charge": -0.87, "hydrogen_bonds_accepted": 0, "angle_from_the_leaving_atom": 86}, {"atoms": "Ge6–O11", "group": "O(O)", "length_ang": 1.913, "bond_order": 0.56, "charge": -0.55, "hydrogen_bonds_accepted": 0, "angle_from_the_leaving_atom": 176}], "other_changing_bonds": [{"atoms": "O5–H22", "length_ang": 1.187, "bond_order": 0.44}, {"atoms": "O13–H22", "length_ang": 1.236, "bond_order": 0.39}]}, {"point": "intermediate 2", "what": "an adduct", "molecules": "Ge₂H₈O₉ + 3 H₂O", "free_energy_at_25_C_kJ_per_mol": {"ωB97M-V": 43.8, "PBE0-D3(BJ)": 42.6, "r²SCAN-D4": 29.5, "LC-ωPBE-D3(BJ)": 48.9, "ωB97M-V in C-PCM": 39.8}, "energy_without_thermal_terms_by_ωB97M-V_kJ_per_mol": -25.0, "centre": "Ge6", "centre's_charge": 1.74, "centre's_neighbours": [{"atoms": "Ge6–O5", "group": "OH(Ge), which leaves", "length_ang": 2.016, "bond_order": 0.39, "charge": -0.8, "hydrogen_bonds_accepted": 0}, {"atoms": "Ge6–O7", "group": "OH", "length_ang": 1.806, "bond_order": 0.7, "charge": -0.84, "hydrogen_bonds_accepted": 1, "angle_from_the_leaving_atom": 87}, {"atoms": "Ge6–O8", "group": "OH", "length_ang": 1.802, "bond_order": 0.71, "charge": -0.84, "hydrogen_bonds_accepted": 1, "angle_from_the_leaving_atom": 86}, {"atoms": "Ge6–O9", "group": "OH", "length_ang": 1.79, "bond_order": 0.75, "charge": -0.87, "hydrogen_bonds_accepted": 0, "angle_from_the_leaving_atom": 84}, {"atoms": "Ge6–O11", "group": "O(O)", "length_ang": 1.902, "bond_order": 0.57, "charge": -0.55, "hydrogen_bonds_accepted": 0, "angle_from_the_leaving_atom": 176}]}, {"point": "saddle 3", "what": "Between the two ends of its descents, Ge6–O5 breaks.", "unstable_mode_per_cm": "68i", "that_mode_mostly_changes": ["O5–Ge6"], "free_energy_at_25_C_kJ_per_mol": {"ωB97M-V": 43.9, "PBE0-D3(BJ)": 47.7, "r²SCAN-D4": 34.8, "LC-ωPBE-D3(BJ)": 53.9, "ωB97M-V in C-PCM": 35.5}, "energy_without_thermal_terms_by_ωB97M-V_kJ_per_mol": -29.7, "centre": "Ge6", "centre's_charge": 1.76, "centre's_neighbours": [{"atoms": "Ge6–O5", "group": "OH(Ge), which leaves", "length_ang": 2.439, "bond_order": 0.17, "charge": -0.83, "hydrogen_bonds_accepted": 0}, {"atoms": "Ge6–O7", "group": "OH", "length_ang": 1.788, "bond_order": 0.74, "charge": -0.83, "hydrogen_bonds_accepted": 1, "angle_from_the_leaving_atom": 79}, {"atoms": "Ge6–O8", "group": "OH", "length_ang": 1.773, "bond_order": 0.79, "charge": -0.86, "hydrogen_bonds_accepted": 0, "angle_from_the_leaving_atom": 79}, {"atoms": "Ge6–O9", "group": "OH", "length_ang": 1.794, "bond_order": 0.74, "charge": -0.89, "hydrogen_bonds_accepted": 0, "angle_from_the_leaving_atom": 177}, {"atoms": "Ge6–O11", "group": "O(O)", "length_ang": 1.83, "bond_order": 0.65, "charge": -0.51, "hydrogen_bonds_accepted": 0, "angle_from_the_leaving_atom": 76}]}, {"point": "the products' complex", "molecules": "GeH₄O₅ + GeH₄O₄ + 3 H₂O", "free_energy_at_25_C_kJ_per_mol": {"ωB97M-V": 35.1, "PBE0-D3(BJ)": 28.7, "r²SCAN-D4": 22.5, "LC-ωPBE-D3(BJ)": 40.3, "ωB97M-V in C-PCM": 37.2}, "energy_without_thermal_terms_by_ωB97M-V_kJ_per_mol": -38.2, "centre": "Ge6", "centre's_charge": 1.79, "centre's_neighbours": [{"atoms": "Ge6–O5", "group": "OH(Ge), which leaves", "length_ang": 3.699, "bond_order": 0, "charge": -0.85, "hydrogen_bonds_accepted": 1}, {"atoms": "Ge6–O7", "group": "OH", "length_ang": 1.781, "bond_order": 0.75, "charge": -0.83, "hydrogen_bonds_accepted": 1}, {"atoms": "Ge6–O8", "group": "OH", "length_ang": 1.749, "bond_order": 0.85, "charge": -0.87, "hydrogen_bonds_accepted": 0}, {"atoms": "Ge6–O9", "group": "OH", "length_ang": 1.768, "bond_order": 0.8, "charge": -0.86, "hydrogen_bonds_accepted": 0}, {"atoms": "Ge6–O11", "group": "O(O)", "length_ang": 1.831, "bond_order": 0.66, "charge": -0.51, "hydrogen_bonds_accepted": 1}]}], "barrier": {"at_25_C_kJ_per_mol": {"ωB97M-V": 47.1, "PBE0-D3(BJ)": 47.7, "r²SCAN-D4": 34.8, "LC-ωPBE-D3(BJ)": 53.9, "ωB97M-V in C-PCM": 47.7}, "range_over_the_methods_kJ_per_mol": 19.1, "that_range_as_percent_of_ωB97M-V's_barrier": 41, "by_ωB97M-V_it_runs": "from the separate reactants to intermediate 1", "its_parts_by_ωB97M-V_kJ_per_mol": {"energy_in_a_vacuum": -94.2, "the_continuum": 62.1, "zero_point_energy": 14.6, "thermal_enthalpy": -7.3, "minus_T_times_entropy": 72.0}, "the_same_rise_by_the_structures'_B3LYP-D4_kJ_per_mol": 34.5}, "rates": [{"celsius": 25, "barrier_by_ωB97M-V_kJ_per_mol": 47.1, "log10_of_the_rate_per_second_with_1_mol_per_L_of_etchant": {"ωB97M-V": 4.5, "PBE0-D3(BJ)": 4.4, "r²SCAN-D4": 6.7, "LC-ωPBE-D3(BJ)": 3.4, "ωB97M-V in C-PCM": 4.4}, "log10_of_the_dilute_rate_constant_from_the_separate_reactants_by_ωB97M-V_L_per_mol_s": 4.5}, {"celsius": 80, "barrier_by_ωB97M-V_kJ_per_mol": 60.4, "log10_of_the_rate_per_second_with_1_mol_per_L_of_etchant": {"ωB97M-V": 3.9, "PBE0-D3(BJ)": 3.9, "r²SCAN-D4": 5.9, "LC-ωPBE-D3(BJ)": 3.0, "ωB97M-V in C-PCM": 3.8}}], "net_reaction": {"about": "That bond's reaction with the neutral reagent, between separate molecules in the continuum with no explicit water, each at 1 mol/L but for water, which is pure. Against eight measured equilibria, ωB97M-V's net reactions are 28 kJ/mol (109%) too favourable for the four in which HF replaces a borate's OH, and 6 (47%) off on average for the rest.", "smiles": "OO + [OH][Ge]([OH])([OH])[O][Ge]([OH])([OH])[OH] >> O[O][Ge]([OH])([OH])[OH] + [OH][Ge]([OH])([OH])[OH]", "free_energy_at_25_C_kJ_per_mol": {"ωB97M-V": 13.9, "PBE0-D3(BJ)": 15.0, "r²SCAN-D4": 10.6, "LC-ωPBE-D3(BJ)": 16.6, "CCSD(T)": 13.1, "ωB97M-V in C-PCM": 16.8}, "energy_without_thermal_terms_by_ωB97M-V_kJ_per_mol": 24.0}, "other_saddles_or_held_points": {"about": "These are the structures' own B3LYP-D4 energies, with no thermal terms, above the reactants' complex. None is on the paths above.", "list": [{"between": ["the products' complex", "intermediate 1"], "is_a_saddle": true, "energy_kJ_per_mol": 71.2, "changing_bonds_ang": ["O–Ge 2.09", "O–H 1.21", "O–H 1.22"]}]}, "starts_in_the_search": 11166, "series": ["Ge–OGe(OH)₃, with OH or F on the centre, in which what changes is the number of F groups on the centre", "Ge(OH)₃ bound to a bridge or a halogen, in which what changes is the group that leaves", "M(OH)₃–OM(OH)₃, in which what changes is the element M", "Ge(OH)₃–OGe(OH)₃ with each etchant"], "structures_ang": {"the separate cluster": ["O -1.713 0.677 0.645", "Ge -0.489 -0.357 1.429", "O 0.066 0.239 2.997", "O -1.063 -1.975 1.843", "O 0.837 -0.387 0.258", "Ge 0.955 0.186 -1.424", "O 2.352 1.255 -1.607", "O -0.570 0.955 -1.904", "O 1.410 -1.136 -2.508", "H -2.595 0.633 1.051", "H 0.411 1.146 2.950", "H -1.401 -2.460 1.071", "H 2.268 2.072 -1.087", "H -1.192 0.974 -1.143", "H 0.725 -1.821 -2.571"], "the reactants' complex": ["O -1.759 2.527 0.531", "Ge -0.628 1.778 -0.590", "O -0.014 3.144 -1.536", "O -1.464 0.559 -1.579", "O 0.743 1.009 0.240", "Ge 0.945 -0.505 1.143", "O 2.633 -0.985 0.991", "O 0.503 -0.245 2.851", "O -0.093 -1.820 0.572", "O 0.331 -2.472 -2.014", "O 0.455 -1.149 -2.568", "O -2.145 0.735 2.563", "O 2.999 -0.605 -1.728", "O -2.640 -1.054 0.468", "H -1.947 1.937 1.305", "H 0.537 2.863 -2.285", "H -0.808 -0.082 -1.958", "H 2.908 -0.893 0.045", "H 1.057 0.424 3.288", "H -1.070 -1.584 0.581", "H 0.156 -2.285 -1.051", "H 1.382 -0.890 -2.319", "H -1.262 0.424 2.860", "H -2.653 0.927 3.365", "H 3.271 0.312 -1.896", "H 3.659 -1.151 -2.187", "H -2.460 -0.495 -0.317", "H -2.637 -0.426 1.224"], "saddle 1": ["O -0.057 -3.111 -0.464", "Ge 0.921 -1.688 -0.875", "O 0.362 -0.883 -2.357", "O 2.586 -2.107 -1.314", "O 0.898 -0.550 0.480", "Ge -0.388 -0.375 1.730", "O -2.059 -0.093 1.087", "O 0.207 -0.090 3.395", "O -0.749 -2.174 2.015", "O -0.294 1.666 1.416", "O 0.962 2.196 1.885", "O -0.439 2.381 -0.890", "O -1.990 0.338 -1.615", "O 1.642 1.630 -2.357", "H -0.402 -2.975 0.457", "H -0.538 -0.494 -2.212", "H 3.023 -2.650 -0.638", "H -2.598 -0.883 1.258", "H 0.626 0.785 3.459", "H -0.137 -2.558 2.662", "H -0.346 2.022 0.245", "H 0.676 2.995 2.364", "H 0.414 2.176 -1.380", "H -1.103 1.749 -1.283", "H -2.145 0.107 -0.665", "H -2.856 0.343 -2.050", "H 2.478 1.530 -1.875", "H 1.309 0.712 -2.479"], "intermediate 1": ["O 0.117 -2.034 -2.827", "Ge -0.007 -0.599 -1.794", "O 0.632 0.847 -2.628", "O -1.757 -0.508 -1.485", "O 0.929 -0.592 -0.312", "Ge 0.406 -1.264 1.302", "O 1.282 0.164 2.191", "O -1.128 -0.680 2.084", "O 1.550 -2.463 2.007", "O -0.555 -2.722 0.417", "O -1.998 -2.576 0.411", "O 0.536 2.322 1.170", "O -1.862 1.424 0.548", "O 1.753 2.775 -1.054", "H 1.015 -2.167 -3.174", "H 0.230 1.014 -3.497", "H -1.949 0.234 -0.863", "H 2.246 0.083 2.124", "H -1.832 -1.301 1.805", "H 1.287 -3.363 1.759", "H -2.650 1.923 0.812", "H -2.142 -1.948 -0.336", "H 0.902 1.423 1.614", "H 1.058 2.494 0.305", "H -0.411 2.111 0.896", "H -1.747 0.700 1.218", "H 1.390 2.106 -1.685", "H 2.706 2.597 -1.010"], "saddle 2": ["O 3.143 0.133 1.157", "Ge 1.815 0.907 0.309", "O 1.952 2.638 0.646", "O 1.854 0.520 -1.427", "O 0.204 0.352 0.902", "Ge -1.468 1.081 0.176", "O -0.976 0.391 -1.438", "O -0.809 2.729 0.529", "O -2.294 0.133 1.455", "O -3.085 2.147 -1.831", "O -3.168 1.686 -0.459", "O -0.824 -2.358 -1.351", "O 0.153 -2.062 1.094", "O 2.824 -2.595 1.058", "H 3.100 -0.854 1.103", "H 1.037 3.000 0.620", "H 0.921 0.446 -1.730", "H -1.560 0.770 -2.122", "H -1.408 3.423 0.209", "H -3.257 0.169 1.337", "H -2.894 3.098 -1.735", "H 0.170 -0.827 1.035", "H -1.714 -2.740 -1.407", "H -0.949 -1.386 -1.475", "H 1.102 -2.351 1.090", "H -0.224 -2.317 0.200", "H 3.160 -3.032 0.258", "H 3.196 -3.099 1.800"], "intermediate 2": ["O 2.854 -0.200 1.904", "Ge 1.825 0.403 0.602", "O 1.793 2.156 0.448", "O 2.452 -0.444 -0.810", "O 0.105 -0.094 0.915", "Ge -1.662 0.773 0.476", "O -1.469 0.106 -1.190", "O -0.845 2.343 0.820", "O -2.304 -0.292 1.763", "O -3.261 2.811 -0.495", "O -3.380 1.537 0.186", "O 2.066 -3.180 -0.462", "O -0.001 -2.625 1.196", "O 0.754 0.128 -2.768", "H 2.680 0.235 2.755", "H 0.849 2.450 0.555", "H 1.884 -0.235 -1.612", "H -2.268 0.283 -1.715", "H -1.407 3.060 0.472", "H -3.250 -0.125 1.908", "H -3.314 2.565 -1.437", "H 0.016 -1.118 1.042", "H 2.310 -2.239 -0.625", "H 2.839 -3.570 -0.026", "H -0.816 -2.993 0.821", "H 0.733 -2.936 0.600", "H -0.068 0.173 -2.218", "H 0.884 1.028 -3.105"], "saddle 3": ["O -2.064 1.691 2.013", "Ge -1.385 1.093 0.496", "O -2.728 1.126 -0.654", "O -0.068 2.192 -0.001", "O -0.773 -0.574 0.677", "Ge 1.425 -0.895 1.686", "O 1.841 -0.939 -0.052", "O 0.512 -2.223 2.428", "O 3.073 -1.127 2.357", "O 1.766 1.755 1.928", "O 0.864 0.708 2.366", "O -1.395 -2.167 -1.349", "O -1.476 0.090 -2.892", "O 1.027 0.780 -2.028", "H -1.404 1.645 2.726", "H -2.417 0.808 -1.537", "H 0.378 1.835 -0.814", "H 2.790 -1.122 -0.160", "H -0.424 -2.160 2.173", "H 3.074 -1.167 3.327", "H 1.234 2.119 1.170", "H -1.513 -1.470 -2.038", "H -2.271 -2.564 -1.233", "H -1.021 -1.192 -0.076", "H -0.541 0.369 -2.740", "H -1.656 0.220 -3.835", "H 1.365 0.114 -1.380", "H 1.789 1.055 -2.560"], "the products' complex": ["O -1.499 1.130 2.361", "Ge -1.591 0.739 0.640", "O -3.194 1.225 0.094", "O -0.291 1.655 -0.177", "O -1.316 -1.016 0.458", "Ge 2.090 -0.661 1.855", "O 2.808 -0.442 0.240", "O 0.855 -1.898 1.798", "O 3.240 -1.248 3.064", "O 1.733 2.028 1.574", "O 1.365 0.919 2.429", "O -1.105 -1.376 -2.214", "O -3.308 0.301 -2.458", "O 1.136 0.117 -1.891", "H -0.561 1.067 2.642", "H -3.334 0.917 -0.844", "H 0.175 1.133 -0.884", "H 3.493 0.248 0.220", "H 0.049 -1.607 1.288", "H 3.958 -0.616 3.238", "H 1.003 2.004 0.893", "H -0.229 -0.919 -2.254", "H -0.991 -2.232 -2.653", "H -1.273 -1.280 -0.500", "H -2.557 -0.337 -2.457", "H -4.092 -0.231 -2.666", "H 1.787 -0.155 -1.201", "H 1.650 0.537 -2.598"]}, "run_times": ["search by a learned potential (OrbMol-v2) plus a model of solvation (28 atoms): 694 s on 32 vCPUs (AMD EPYC).", "convergence of saddles, with the descents to their ends, by B3LYP-D4 in C-PCM water, in PySCF, 4 runs (28 atoms): 867 to 1,372 s each on 16 vCPUs (AMD EPYC, Intel Xeon).", "relaxation of the lowest candidates by B3LYP-D4 in C-PCM water, in PySCF, 5 runs (28 atoms): 82 to 1,134 s each on 16 vCPUs (AMD EPYC, Intel Xeon).", "vibrations by B3LYP-D4 in C-PCM water, in PySCF, 7 runs (28 atoms): 702 to 972 s each on 32 vCPUs (AMD EPYC, Intel Xeon).", "search by a learned potential (OrbMol-v2) plus a model of solvation, 2 runs (13 to 15 atoms): 121 to 130 s each on 16 vCPUs (AMD EPYC).", "relaxation of the lowest candidates by B3LYP-D4 in C-PCM water, in PySCF (15 atoms): 366 s on 8 vCPUs (Intel Xeon).", "vibrations by B3LYP-D4 in C-PCM water, in PySCF (15 atoms): 256 s on 16 vCPUs (AMD EPYC).", "relaxation of the lowest candidates by B3LYP-D4 in C-PCM water, in PySCF, 4 runs (4 to 13 atoms): 19 to 130 s each on 4 vCPUs (AMD EPYC, Intel Xeon).", "vibrations by B3LYP-D4 in C-PCM water, in PySCF, 4 runs (4 to 13 atoms): 13 to 184 s each on 4 vCPUs (AMD EPYC, Intel Xeon).", "search by a learned potential (OrbMol-v2) plus a model of solvation, 3 runs (4 to 10 atoms): 60 to 198 s each on 4 vCPUs (AMD EPYC, Intel Xeon).", "def2-TZVPD single points in PySCF, in four functionals in SMD water, and in ωB97M-V also in C-PCM and a vacuum, 7 runs (28 atoms): 771 to 1,019 s each on 8 vCPUs (AMD EPYC, Intel Xeon).", "def2-TZVPD single points in PySCF, in four functionals in SMD water, and in ωB97M-V also in C-PCM and a vacuum, 5 runs (4 to 15 atoms): 22 to 336 s each on 4 vCPUs (AMD EPYC, Intel Xeon)."]}